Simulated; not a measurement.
{"formula": "Nb3Co4B7", "space_group": "Cmcm", "property": "orbital make-up of the electronic states", "method": {"name": "r²SCAN, with Löwdin's projections of the states", "program": "our DFT code", "known_error": "In our tests on 61 crystals, our DFT code and VASP agreed within 0.05 eV on a centre and 1 point on a share nine times in ten, but another choice of orbitals often changes a share by 10 to 60% of itself, and typically moves a centre by 0.1 eV, or by 0.3 for an early metal's d and 0.7 for a metal's p."}, "notes": ["Our DFT code projects the states on free atoms' orbitals, made orthogonal by Löwdin's method, and our own script averages over energy, so counts and shares are approximate.", "A shell's centre is the mean energy of the middle 80% of its filled states, over all its element's atoms, and its marks are the means around their 10% and 90% points. Its count includes its share of the bonds, so a formally empty shell has one too.", "Energies are from the Fermi level, and states are counted down to −12 eV, or −17 for Nb 4d and B 2p. A shell may have gaps between its marks, so its centre is a mean and needn't be a level. Weight in a distant band can pull a mark far out, and the centre too.", "Densities of states are of both spins, and are converged to about 5%, except beside narrow peaks and in dips. Those at the Fermi level are averaged over about 0.1 eV, so beside a steep edge they take in its tail.", "The rest of the states lies in shells that aren't named, such as most elements' outer s, or in no orbital, as between the atoms. Most metals' empty p shells aren't projected on, so their neighbours' counts and shares take in part of that weight.", "The remaining notes are on the crystal's structure and ground state.", "r²SCAN puts the magnetic metals Cr, Fe and Co too low in energy beside many of their compounds, so one that has been made can seem unstable, most of all where that element is among its competing phases."], "caution": "The crystal's structure or ground state is in some doubt; see the notes after the results.", "structure": {"cell": {"a": 3.181, "b": 18.29, "c": 8.842}, "sites": [["Nb", "4c", 0, 0.1985, 0.25], ["Nb", "8f", 0, 0.0808, 0.555], ["Co", "4c", 0, 0.0419, 0.25], ["Co", "4c", 0, 0.3438, 0.25], ["Co", "8f", 0, 0.301, 0.5058], ["B", "4c", 0, 0.4549, 0.25], ["B", "8f", 0, 0.2101, 0.6449], ["B", "8f", 0, 0.3901, 0.6477], ["B", "8f", 0, 0.4845, 0.5933]], "relaxed_in": "r²SCAN", "starting_structure": "a measured one from the Crystallography Open Database"}, "values": {"filled_shells": {"Nb 4d": {"electrons_per_atom": 4.1, "centre_eV": -3.75, "lower_mark_eV": -8.3, "upper_mark_eV": -0.7}, "Co 3d": {"electrons_per_atom": 7.8, "centre_eV": -2.4, "lower_mark_eV": -4.9, "upper_mark_eV": -0.6}, "B 2p": {"electrons_per_atom": 2.6, "centre_eV": -5.08, "lower_mark_eV": -9.4, "upper_mark_eV": -2.1}}, "states_at_the_fermi_level_per_eV_per_atom": 0.37, "mean_states_per_eV_per_atom_in_ranges_from_the_fermi_level": {"−1.5 to 0 eV": 0.65, "−0.3 to 0 eV": 0.48, "0 to 0.3 eV": 0.42, "0 to 1.5 eV": 0.4}, "shares_at_the_fermi_level_percent": {"Co 3d": 58, "Nb 4d": 26, "B 2p": 12, "the rest": 3}, "states_at_the_fermi_level_per_eV_per_atom_of_its_element": {"Nb 4d": 0.45, "Co 3d": 0.75, "B 2p": 0.091}}, "ground_state": {"method": "r²SCAN", "program": "our DFT code", "energy_above_hull_meV_per_atom": 7, "magnetic_order": "ferromagnetic", "kind_of_order_is_decided_in_this_method": false}, "notes_on_the_results": {"notes": ["Within 1.5 eV of the Fermi level the density of states, per eV and atom and averaged over about 0.1 eV, is highest (0.77) at −1.05 eV. Within 1.5 eV of the Fermi level it is lowest (0.33) at +1.20 eV.", "The remaining notes are on the crystal's structure and ground state.", "The magnetic order is undecided, since the lowest states are too close to rank with confidence. DFT often gives a metal weak moments that the real one lacks, so this one's may not be real."]}, "run_times": {"this_property": ["Our DFT code, r²SCAN single point with density of states (28 atoms, 484 k-points, 3,528-point k-mesh for the density of states, spin-polarised): 6.4 min on 16 vCPUs (AMD EPYC)."]}}